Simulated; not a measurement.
{"defect": "Mo in place of Al", "place": "2.0 Å into the amorphous Al₂O₃ from interface 1, monolayer MoS₂ under amorphous Al₂O₃", "stack": "amorphous Al₂O₃ on monolayer MoS₂", "series": ["Mo on the Al site of amorphous Al₂O₃ in a stack of amorphous Al₂O₃ on monolayer MoS₂, by its depth at interface 1, monolayer MoS₂ under amorphous Al₂O₃"], "model": "The clean cell has 210 atoms and is 12.7 × 11.0 Å in the plane. It repeats 6 Å of monolayer MoS₂ and 13 Å of amorphous Al₂O₃, with no vacuum. The periodic stack alternates unstrained monolayer MoS₂ with amorphous Al₂O₃, whose outermost O atoms are 11 Å apart, across van der Waals gaps. The oxide's faces have 2.9 hydroxyl groups per nm². The oxide was melted and quenched alone, between flat walls, on the learned potential NEP89, and then annealed on the learned potential PET-MAD, while a restraint kept the film from polarising along the normal. This one was chosen from 8 that r²SCAN+rVV10 relaxed, by their energies, gaps, built-in fields and odd coordinations. r²SCAN+rVV10 aged it by keeping whichever of 168 local disturbances lowered it, and relaxed its atoms and its period. It is one model of many possible local structures. The disorder of so small a cell leaves a built-in field of about 0.4 V/nm in the film, in HSE06, which shifts its levels with depth.", "method": "Plane-wave PAW DFT in our DFT code, with waves that fade out about a cutoff of 510 eV and end at 561, the one k-point (¼, ¼, ¼) and 0.01 eV of Gaussian smearing. The meta-GGA r²SCAN and the screened hybrid HSE06 each relaxed all the atoms, at a fixed lattice. In this stack r²SCAN has rVV10 and HSE06 has D3(BJ), and the others have no dispersion. In the model that corrects for periodic images, the sheet has its bulk crystal's permittivities over one layer's spacing, and a further 0.6 Å of vacuum, with smoothed edges, parts it from the insulator on each side. That width was fitted to the far atoms' potentials in 58 charged states of such stacks with glasses, and in five with h-BN. The learned potential PET-MAD, which knows no charge, relaxed 42 starts near this site and proposed 8 forms. Rough neutral single points, and then the relaxed states' orbitals, suggested which charges could be stable with the Fermi level between about -0.6 and 3.7 eV on HSE06's scale below. No charge past ±4 was tried, nor past ±2 in a cell that differs from the clean one only by an O atom or an added H. r²SCAN relaxed the likeliest forms, and some that were built by rule, with the charge +3, +2, +1, 0 or −1. In each charge that it held, it also relaxed any new form among the lowest two that another learned potential found from those forms and 32 or more distortions. That search had two rounds, whose starts and forms are counted together, repeats included. The second had more and other distortions, and handed up to twice as many forms to r²SCAN. In the end each charge's Gaussian was moved across the layers from the defect's centre, by its fitted dipole over that charge and by 4 Å at most. The dipole was fitted again there, and that correction is the one used unless it gave a lower energy. The forms were then ranked again. HSE06 relaxed the lowest of them and further starts, with the charge +3, +2, +1 or 0. Each charge's lowest state was then solved again, in every functional, with a free spin and a search for lower electronic states. A charge counts only if it stays at the defect. Its periodic images are removed by this study's own solution of Komsa and Pasquarello's model, with a Gaussian charge and a fitted dipole between layers of calculated permittivity, lined up at the far atoms. As a check, HSE06 relaxed each state again in a cell of twice the area, without that search. A layer's band edges are calculated apart, in the same functional on a k-mesh, and lined up by the potential at its inner atoms. They are the bulk material's, and lack a thin layer's confinement, though a monolayer's are those of the lone sheet. A crystal's have r²SCAN's shift from spin–orbit coupling, which nothing else has, and a glass's lie in the tails of its bands. No energy has vibrations or temperature.", "known_errors": "Against 10 measured levels of dangling bonds at Si and SiC under SiO₂, HSE06 was 0.58 eV off on average (28% of the gap). That failed our check, as it did no better between like cases than predicting no change. On Si its +1/0 levels were on average 0.31 eV too low (28%), and its 0/−1 levels 0.13 eV too high (12%). On SiC those of a C adatom over a second-layer C, which may not be the measured centre, were 2.01 eV too high (62%). Against 46 measured levels of main-group defects in bulk crystals, placed in the middle of such stacks' channels, HSE06 gave a value for 43, and was 0.13 eV off on average (7% of the gap). That missed our marks, but beat predicting no change between like cases. Against 24 measured levels of transition metals placed likewise, HSE06 was 0.18 eV off on average (13% of the gap). That passed our check. Against 9 measured levels in insulators, which are less surely assigned, HSE06 gave a value for 7, and was 0.54 eV off on average (8% of the insulator's calculated gap), mostly too low. That missed our marks, but beat predicting no change between like cases. Against 36 measured valence offsets at insulators, HSE06 was 0.73 eV off on average (36% of their size), mostly too low. That missed our marks, but beat predicting no change between like cases. HSE06's isotropic hyperfine couplings were a median of 22% from 9 measured ones. That missed our marks, but beat predicting no change between like cases. This stack's HSE06 barrier for holes from MoS₂ into amorphous Al₂O₃, as a mean over its interfaces, is 2.48 eV (75%) under one laboratory's measurement, which was probably on sapphire. A 4×4 k-mesh moved r²SCAN's formation energies of seven defects by up to 0.03 eV (about 1%) in a stack on Si that is 12 Å wide, and a Si vacancy's by 0.18 eV (about 5%) in one of 11 Å. The search for forms had one round unless the method says two, and it can miss a lower one, above all in a glass. After one round, a harder search put some charge over 0.1 eV lower in r²SCAN in 18 of 70 random defects, by 0.55 eV on average (19% of those formation energies) and up to 1.3. After two, a third round did so in 8 of 50 others, by 0.47 eV on average (23% of those formation energies) and up to 1.0. A state with fewer than two unpaired electrons had our DFT code's light search for lower electronic states, and its standard one lowered none of 180 such states. In 139 defects, VASP's r²SCAN levels on the same structures differed by 0.02 eV on average (0.8% of the first layer's HSE06 gap).", "notes": ["In HSE06 these atoms have left their sites in the clean stack, by up to 2.2 Å: in charge +3, O137. The energies and levels of such a charge include that rearrangement.", "In HSE06's charge +2 the stack has rebonded well beyond the defect, and an atom over 5 Å away has moved by over 1 Å. Its energy and levels include that rearrangement.", "In HSE06's charge +3 and +2 one of the stack's own H atoms has left its bond (O191–H204), which makes another defect. Its energy and levels include that reaction.", "A cell of twice the area moves HSE06's energy of charge +3 by +0.26 eV, so the values aren't converged to better than that.", "In a cell of twice the area, charge +3 and +1 relaxed to other bonds, which is part of its change there.", "The defect may have further levels in its own layer's wider gap, since a charge whose orbital lies in the bands of monolayer MoS₂ can't be kept on it here.", "A level within about 1 eV of an edge of amorphous Al₂O₃ may be that of a carrier which the glass traps by itself, beside the defect."], "conventions": "Edges, levels and orbitals count from each functional's own valence edge of monolayer MoS₂, where that layer comes nearest to the defect. A formation energy has the Fermi level there, and exchanges atoms with bcc Mo and fcc Al. A solid element has its r²SCAN structure, a dense k-mesh, and no spin unless it's Cr, Mn, Fe, Co or Ni. A hybrid's energy for a metal is a doubtful zero, as the program often warned there of an unstable state, and its search lowered Co and Ni by 0.1 to 0.3 eV an atom. Atoms keep their numbers in the clean stack. The near atoms' places count from the defect's centre, with z across the layers. Each is at its periodic image nearest that, so a bond may cross the cell's edge. An IAO charge is an atom's charge in our DFT code's intrinsic atomic orbitals. A distortion leaves out any shift of the whole sheet against the film.", "the_site_in_the_clean_stack_in_HSE06": {"atoms": [{"atom": "Al82", "bonds_angstrom": ["O 1.704", "O 1.777", "O 1.784", "O 1.813"], "bond_angles_degrees": [87.1, 102.4, 106.0, 109.7, 122.6, 125.5], "iao_charge": 1.33}]}, "band_edges_eV": {"HSE06": {"monolayer MoS₂": {"valence": 0.0, "conduction": 2.12}, "amorphous Al₂O₃": {"valence": -0.63, "conduction": 4.81}}, "HISS": {"monolayer MoS₂": {"valence": 0.0, "conduction": 2.14}, "amorphous Al₂O₃": {"valence": -1.15, "conduction": 5.36}}, "TASK": {"monolayer MoS₂": {"valence": 0.0, "conduction": 1.76}, "amorphous Al₂O₃": {"valence": -0.12, "conduction": 6.0}}, "r²SCAN": {"monolayer MoS₂": {"valence": 0.0, "conduction": 1.73}, "amorphous Al₂O₃": {"valence": -0.11, "conduction": 4.18}}}, "lowest held charges as the Fermi level rises through the gap of monolayer MoS₂": {"HSE06": ["+3", "+2", "+1"], "HISS": ["+3", "+2", "+1"], "TASK": ["+3", "+2"], "r²SCAN": ["+3", "+2", "+1"]}, "charge_transition_levels": [{"charges": "+3/+2", "eV": {"HSE06": 0.26, "HISS": 0.03, "TASK": 0.26, "r²SCAN": 0.13}, "against monolayer MoS₂": {"in the gap": ["HSE06", "HISS", "TASK", "r²SCAN"]}, "in_HSE06": {"both_charges_can_be_the_lowest": true, "mass_weighted_distortion_angstrom_root_u": 15.6, "note": "The two charges differ in their bonds, so the distortion and any relaxation energy include that rebonding, which may have a barrier.", "from the edges of monolayer MoS₂, eV": {"over_valence": 0.26, "under_conduction": 1.86}, "from the edges of amorphous Al₂O₃, eV": {"over_valence": 0.89, "under_conduction": 4.54}, "eV in a cell of twice the area": 0.06}}, {"charges": "+2/+1", "eV": {"HSE06": 1.64, "HISS": 1.53, "TASK": 1.97, "r²SCAN": 1.53}, "against monolayer MoS₂": {"in the gap": ["HSE06", "HISS", "r²SCAN"], "over the conduction edge": ["TASK"]}, "in_HSE06": {"both_charges_can_be_the_lowest": true, "mass_weighted_distortion_angstrom_root_u": 5.7, "note": "The two charges differ in their bonds, so the distortion and any relaxation energy include that rebonding, which may have a barrier.", "from the edges of monolayer MoS₂, eV": {"over_valence": 1.64, "under_conduction": 0.48}, "from the edges of amorphous Al₂O₃, eV": {"over_valence": 2.27, "under_conduction": 3.17}, "at the fixed atoms of charge +1": {"vertical_level_eV": 0.34, "relaxation_energy_eV": 1.3}, "eV in a cell of twice the area": 1.6}}], "U = E(q+1) + E(q−1) − 2E(q), in eV, by q": {"+2": {"HSE06": 1.38, "HISS": 1.49, "TASK": 1.71, "r²SCAN": 1.39}}, "charge_states": [{"charge": "+3", "in_HSE06": {"net_spin_moment_mu_B": 0, "atoms": [{"atom": "Mo211", "bonds_angstrom": {"O136": 1.672, "O154": 1.791, "O137": 1.818, "O134": 1.905, "O124": 2.226}, "iao_charge": 1.91}, {"atom": "Al64", "bonds_angstrom": {"O129": 1.753, "O137": 1.768, "O168": 1.776, "O199": 1.791}, "bond_angles_degrees": [84.8, 98.3, 103.4, 115.0, 121.8, 131.3], "iao_charge": 1.34, "iao_charge_in_the_clean_stack": 1.33}, {"atom": "O136", "bonds_angstrom": {"Mo211": 1.672}, "iao_charge": -0.45, "iao_charge_in_the_clean_stack": -0.96}, {"atom": "Al67", "bonds_angstrom": {"O175": 1.797, "O171": 1.806, "O128": 1.832, "O113": 1.892, "O173": 2.089}, "iao_charge": 1.34, "iao_charge_in_the_clean_stack": 1.35}, {"atom": "O198", "bonds_angstrom": {"Al77": 1.777, "Al72": 1.785, "Al108": 1.835}, "bond_angles_degrees": [94.5, 109.1, 145.5], "iao_charge": -0.9, "iao_charge_in_the_clean_stack": -0.85}, {"atom": "Al68", "bonds_angstrom": {"O179": 1.827, "O189": 1.849, "O157": 1.858, "O133": 1.868, "O164": 1.9}, "iao_charge": 1.31, "iao_charge_in_the_clean_stack": 1.29}, {"atom": "O145", "bonds_angstrom": {"Al75": 1.837, "Al100": 1.931, "Al78": 2.061}, "bond_angles_degrees": [105.9, 126.0, 127.2], "iao_charge": -0.85, "iao_charge_in_the_clean_stack": -0.83}, {"atom": "Al73", "bonds_angstrom": {"O139": 1.742, "O120": 1.781, "O111": 1.783, "O177": 1.811}, "bond_angles_degrees": [88.2, 96.0, 104.0, 109.9, 126.1, 130.9], "iao_charge": 1.34, "iao_charge_in_the_clean_stack": 1.29}], "new_bonds_angstrom": {"Al49–O129": 2.02, "Al58–O141": 1.99, "Al60–O147": 1.98, "Al64–O137": 1.77, "Al67–O173": 2.09, "Al75–O195": 2.16, "Al99–O135": 1.86, "Al108–O198": 1.84, "O121–H204": 0.99, "O124–Mo211": 2.23, "O134–Mo211": 1.9, "O136–Mo211": 1.67, "O137–Mo211": 1.82, "O154–Mo211": 1.79}, "broken_bonds_angstrom": {"Al64–O136": 3.19, "Al67–O198": 2.73, "Al68–O145": 2.33, "Al73–O144": 2.96, "Al73–O190": 2.71, "Al87–O129": 2.9, "Al99–O137": 3.54, "Al100–O112": 3.0, "Al101–O198": 2.5, "Al102–O137": 3.23, "Al105–O137": 2.99, "Al107–O128": 3.11, "Al108–O135": 3.22, "Al108–O137": 4.48, "O191–H204": 1.81}, "largest_move_of_a_host_atom_angstrom": {"within 5 Å": 2.27, "beyond": 0.99}, "included_correction_for_periodic_images_eV": 0.96, "near_atoms_angstrom": {"Mo211": [-0.6, 0.26, -0.08], "O137": [-0.17, -1.35, -0.82], "O154": [-0.41, 0.09, 1.69], "O124": [1.55, 0.8, -0.33], "O134": [-0.5, 2.11, -0.51], "O136": [-2.25, 0.21, -0.32], "Al102": [2.83, -0.39, -0.1], "Al88": [1.38, 2.55, 0.05], "Al64": [-1.07, -2.76, -0.24], "O129": [-1.61, -2.27, 1.35], "Al99": [-0.63, -1.61, 2.69], "O140": [0.84, 2.69, 1.76], "O191": [2.65, -1.92, -0.85], "Al60": [-0.55, 2.07, 2.78], "S4": [-0.5, 0.1, -3.48], "Al90": [-1.98, 3.04, 0.09], "Al105": [1.98, -3.31, -0.11], "O168": [0.26, -3.94, -0.26], "Al108": [2.56, -1.89, 2.69], "O199": [-2.77, -3.25, -0.49], "Al77": [4.54, -0.12, 2.74], "O198": [3.58, -1.02, 3.94], "O128": [2.48, 1.06, 5.32], "Al75": [-1.78, 4.01, 4.74], "Al72": [3.64, -2.0, 5.43], "O173": [5.64, 0.43, 4.17], "Al67": [4.28, 0.99, 5.65], "O177": [5.44, 4.0, 2.66], "O175": [4.65, 2.64, 5.04], "O145": [-2.76, 3.78, 6.28], "O120": [-5.24, -4.59, 3.61], "O113": [4.72, -0.76, 6.23], "O111": [4.39, -5.26, 4.13], "Al100": [-2.37, 2.59, 7.74], "O179": [-2.45, -4.21, 7.11], "O171": [4.21, 1.38, 7.41], "O133": [-0.51, 5.12, 6.95], "Al73": [6.08, 5.28, 3.77], "O139": [-5.95, 4.37, 5.11], "Al78": [-4.67, 4.48, 6.61], "O157": [-1.32, 3.65, 8.63], "Al68": [-2.07, 5.22, 7.98], "O189": [-3.88, 4.93, 8.24], "O164": [-1.65, -4.57, 9.39]}}, "change of HSE06's formation energy in a cell of twice the area, eV": 0.26, "higher_forms_without_the_electronic_search": {"HSE06": [{"eV_higher": 0.11, "net_spin_moment_mu_B": 0, "new_bonds_angstrom": {"Al49–O129": 1.94, "Al58–O141": 2.04, "Al60–O147": 2.0, "Al99–O135": 1.85, "O121–H204": 0.99, "O124–Mo211": 1.95, "O134–Mo211": 1.76, "O136–Mo211": 1.77, "O137–Mo211": 2.09, "O154–Mo211": 1.75}, "broken_bonds_angstrom": {"Al73–O144": 2.88, "Al73–O190": 2.63, "Al87–O129": 2.78, "Al88–O134": 2.88, "Al100–O112": 2.65, "Al102–O137": 2.62, "Al105–O137": 2.32, "Al108–O135": 2.68, "O191–H204": 1.87}}], "r²SCAN": [{"eV_higher": 0.09, "net_spin_moment_mu_B": 0, "new_bonds_angstrom": {"Al49–O129": 1.94, "Al58–O141": 2.03, "Al60–O147": 2.04, "Al99–O135": 1.86, "O121–H204": 0.99, "O124–Mo211": 1.97, "O134–Mo211": 1.79, "O136–Mo211": 1.78, "O137–Mo211": 2.05, "O154–Mo211": 1.78}, "broken_bonds_angstrom": {"Al73–O144": 2.95, "Al73–O190": 2.68, "Al87–O129": 2.82, "Al88–O134": 2.83, "Al100–O112": 2.67, "Al102–O137": 2.63, "Al105–O137": 2.38, "Al108–O135": 2.68, "O191–H204": 1.88}}, {"eV_higher": 0.29, "net_spin_moment_mu_B": 0, "new_bonds_angstrom": {"Al49–O129": 2.01, "Al58–O141": 2.03, "Al60–O147": 1.99, "Al99–O135": 1.84, "O124–Mo211": 1.98, "O134–Mo211": 1.78, "O136–Mo211": 1.78, "O137–Mo211": 2.07, "O154–Mo211": 1.76}, "broken_bonds_angstrom": {"Al73–O144": 2.94, "Al73–O190": 2.74, "Al87–O129": 2.78, "Al88–O134": 2.85, "Al99–O137": 2.62, "Al100–O112": 2.69, "Al108–O135": 2.75}}, {"eV_higher": 0.41, "net_spin_moment_mu_B": 0, "new_bonds_angstrom": {"Al49–O129": 2.02, "Al58–O141": 2.06, "Al60–O147": 1.98, "Al99–O135": 1.85, "O124–Mo211": 1.99, "O134–Mo211": 1.78, "O136–Mo211": 1.78, "O137–Mo211": 2.06, "O154–Mo211": 1.76}, "broken_bonds_angstrom": {"Al73–O190": 2.62, "Al87–O129": 2.68, "Al88–O134": 2.83, "Al99–O137": 2.6, "Al100–O112": 2.65, "Al108–O135": 2.73}}]}}, {"charge": "+2", "formation_energy_eV": {"HSE06": 0.66, "HISS": 0.28, "r²SCAN": 1.06}, "in_HSE06": {"net_spin_moment_mu_B": 1, "atoms": [{"atom": "Mo211", "bonds_angstrom": {"O136": 1.781, "O154": 1.81, "O134": 1.944, "O124": 1.947, "O137": 2.096}, "iao_charge": 1.83}, {"atom": "Al73", "bonds_angstrom": {"O139": 1.744, "O120": 1.789, "O111": 1.794, "O177": 1.82}, "bond_angles_degrees": [89.3, 96.3, 101.3, 110.6, 125.1, 132.1], "iao_charge": 1.34, "iao_charge_in_the_clean_stack": 1.29}, {"atom": "O144", "bonds_angstrom": {"Al70": 1.688, "Al83": 1.715}, "bond_angles_degrees": [143.5], "iao_charge": -0.94, "iao_charge_in_the_clean_stack": -0.91}, {"atom": "O190", "bonds_angstrom": {"Al97": 1.772, "Al103": 1.799, "Al80": 1.936}, "bond_angles_degrees": [93.8, 122.6, 141.6], "iao_charge": -0.9, "iao_charge_in_the_clean_stack": -0.88}, {"atom": "Al87", "bonds_angstrom": {"O135": 1.744, "O182": 1.76, "O181": 1.77, "O119": 1.791}, "bond_angles_degrees": [95.5, 101.1, 101.2, 115.1, 120.0, 123.7], "iao_charge": 1.37, "iao_charge_in_the_clean_stack": 1.32}, {"atom": "O129", "bonds_angstrom": {"Al64": 1.753, "Al99": 1.822, "Al49": 1.912}, "bond_angles_degrees": [98.3, 115.9, 142.5], "iao_charge": -0.93, "iao_charge_in_the_clean_stack": -0.9}, {"atom": "Al100", "bonds_angstrom": {"O170": 1.735, "O157": 1.749, "O166": 1.812, "O145": 1.964}, "bond_angles_degrees": [88.7, 94.6, 96.3, 101.3, 141.1, 147.6], "iao_charge": 1.37, "iao_charge_in_the_clean_stack": 1.35}, {"atom": "O112", "bonds_angstrom": {"Al79": 1.81, "Al89": 1.824, "Al107": 1.912}, "bond_angles_degrees": [94.3, 107.3, 124.1], "iao_charge": -0.89, "iao_charge_in_the_clean_stack": -0.87}], "new_bonds_angstrom": {"Al49–O129": 1.91, "Al58–O141": 2.04, "Al60–O147": 2.11, "Al99–O135": 1.89, "O121–H204": 0.99, "O124–Mo211": 1.95, "O134–Mo211": 1.94, "O136–Mo211": 1.78, "O137–Mo211": 2.1, "O154–Mo211": 1.81}, "broken_bonds_angstrom": {"Al73–O144": 2.93, "Al73–O190": 2.61, "Al87–O129": 2.92, "Al100–O112": 2.62, "Al102–O137": 2.7, "Al108–O135": 2.74, "O191–H204": 1.81}, "largest_move_of_a_host_atom_angstrom": {"within 5 Å": 0.85, "beyond": 1.45}, "hirshfeld_spins": {"Mo211": 0.81}, "hyperfine_couplings_MHz": [{"atom": "Mo211", "isotope": "Mo-95", "isotropic": 77.2, "principal_values": [38.7, 45.6, 147.2]}, {"atom": "Al88", "isotope": "Al-27", "isotropic": 42.3, "principal_values": [39.9, 40.4, 46.6]}, {"atom": "O137", "isotope": "O-17", "isotropic": -5.5, "principal_values": [-18.1, 1.3]}, {"atom": "O154", "isotope": "O-17", "isotropic": 1.6, "principal_values": [-13.7, 8.0, 10.6]}], "localised_orbitals": [{"eV": -0.77, "spin": "up", "filling": 1.0, "share_on_the_near_atoms": 0.82, "largest_shares": {"Mo211": 0.5}}, {"eV": 2.13, "spin": "up", "filling": 0.0, "share_on_the_near_atoms": 0.95, "largest_shares": {"Mo211": 0.59, "O136": 0.12}}, {"eV": 2.56, "spin": "down", "filling": 0.0, "share_on_the_near_atoms": 0.35, "largest_shares": {"Mo211": 0.23, "Mo35": 0.06, "Mo17": 0.06, "O136": 0.04}}], "included_correction_for_periodic_images_eV": 0.51, "near_atoms_angstrom": {"Mo211": [-0.02, 0.0, 0.12], "O136": [-0.77, -1.17, -0.99], "O124": [1.76, 0.75, -0.17], "O154": [-0.59, 0.26, 1.82], "O134": [-0.41, 1.84, -0.38], "O137": [0.79, -1.68, 1.07], "Al88": [1.44, 2.56, 0.11], "Al64": [-1.14, -2.74, -0.19], "Al102": [3.0, -0.52, 0.05], "Al99": [-0.55, -1.62, 2.56], "O129": [-1.77, -2.25, 1.37], "O140": [0.88, 2.67, 1.8], "O191": [2.69, -1.95, -0.84], "Al90": [-1.85, 2.89, 0.09], "Al60": [-0.54, 1.98, 2.77], "S4": [-0.62, 0.12, -3.59], "Al105": [1.86, -3.25, -0.05], "O135": [-0.07, -3.33, 3.22], "Al49": [-3.48, -3.1, 1.25], "Al87": [-1.1, -4.68, 2.83], "O182": [0.01, 5.29, 1.91], "Al79": [1.13, 2.51, 4.97], "O119": [-2.74, -4.52, 2.12], "Al103": [3.6, -4.34, 2.71], "O190": [5.25, -3.85, 2.17], "O144": [-4.89, 4.57, 1.56], "O181": [-1.49, -5.09, 4.5], "O112": [0.11, 2.58, 6.46], "Al80": [-5.97, -2.7, 2.66], "Al97": [5.81, -4.06, 0.5], "O177": [5.4, 3.99, 2.7], "Al83": [-3.97, 5.39, 2.75], "Al70": [6.24, 4.11, 1.13], "Al107": [0.51, 1.04, 7.51], "O120": [-5.22, -4.62, 3.65], "O145": [-2.7, 3.85, 6.31], "O111": [4.38, -5.19, 4.16], "O166": [-1.23, 1.09, 8.16], "Al100": [-2.2, 2.55, 7.7], "O170": [-3.79, 1.87, 7.59], "Al89": [0.38, 3.76, 7.83], "Al73": [6.06, 5.28, 3.8], "O139": [-5.99, 4.32, 5.11], "O157": [-1.27, 3.7, 8.64]}}, "change of HSE06's formation energy in a cell of twice the area, eV": 0.05, "higher_forms_without_the_electronic_search": {"r²SCAN": [{"eV_higher": 0.23, "net_spin_moment_mu_B": 1, "new_bonds_angstrom": {"Al49–O129": 1.95, "Al58–O141": 2.04, "Al60–O147": 2.11, "Al99–O135": 1.88, "O124–Mo211": 1.96, "O134–Mo211": 1.94, "O136–Mo211": 1.8, "O137–Mo211": 2.14, "O154–Mo211": 1.82}, "broken_bonds_angstrom": {"Al73–O144": 2.98, "Al73–O190": 2.66, "Al87–O129": 2.96, "Al100–O112": 2.64, "Al102–O137": 2.63, "Al108–O135": 2.76}}, {"eV_higher": 0.28, "net_spin_moment_mu_B": 1, "new_bonds_angstrom": {"Al49–O129": 1.96, "Al58–O141": 2.08, "Al60–O147": 2.19, "Al99–O135": 1.88, "O124–Mo211": 1.96, "O134–Mo211": 1.94, "O136–Mo211": 1.8, "O137–Mo211": 2.13, "O154–Mo211": 1.82}, "broken_bonds_angstrom": {"Al73–O190": 2.5, "Al87–O129": 2.85, "Al100–O112": 2.58, "Al102–O137": 2.63, "Al108–O135": 2.7}}]}}, {"charge": "+1", "formation_energy_eV": {"HSE06": 2.3, "HISS": 1.81, "r²SCAN": 2.59}, "in_HSE06": {"net_spin_moment_mu_B": 2, "atoms": [{"atom": "Mo211", "bonds_angstrom": {"O136": 1.853, "O154": 1.889, "O124": 1.979, "O134": 2.02, "O137": 2.205}, "iao_charge": 1.62}, {"atom": "Al87", "bonds_angstrom": {"O135": 1.754, "O182": 1.755, "O181": 1.773, "O119": 1.8}, "bond_angles_degrees": [94.6, 96.8, 100.5, 113.2, 120.4, 131.7], "iao_charge": 1.38, "iao_charge_in_the_clean_stack": 1.32}, {"atom": "O129", "bonds_angstrom": {"Al64": 1.758, "Al99": 1.82, "Al49": 1.931}, "bond_angles_degrees": [97.8, 116.9, 144.9], "iao_charge_in_the_clean_stack": -0.9}, {"atom": "Al102", "bonds_angstrom": {"O178": 1.746, "O124": 1.761, "O109": 1.763, "O191": 1.781}, "bond_angles_degrees": [96.5, 107.2, 111.3, 112.4, 113.6, 114.3], "iao_charge": 1.33, "iao_charge_in_the_clean_stack": 1.34}, {"atom": "O137", "bonds_angstrom": {"Al108": 1.941, "Al105": 1.947, "Al99": 2.095, "Mo211": 2.205}, "bond_angles_degrees": [85.1, 88.0, 89.4, 125.3, 132.7, 135.9], "iao_charge": -0.88, "iao_charge_in_the_clean_stack": -0.88}, {"atom": "Al108", "bonds_angstrom": {"O178": 1.721, "O183": 1.756, "O184": 1.791, "O137": 1.941, "O116": 1.942}, "iao_charge": 1.31, "iao_charge_in_the_clean_stack": 1.26}, {"atom": "O135", "bonds_angstrom": {"Al87": 1.754, "Al61": 1.864, "Al99": 1.921}, "bond_angles_degrees": [105.4, 112.8, 134.5], "iao_charge": -0.9}], "new_bonds_angstrom": {"Al49–O129": 1.93, "Al58–O141": 2.12, "Al99–O135": 1.92, "O124–Mo211": 1.98, "O134–Mo211": 2.02, "O136–Mo211": 1.85, "O137–Mo211": 2.21, "O154–Mo211": 1.89}, "broken_bonds_angstrom": {"Al87–O129": 2.71, "Al102–O137": 2.64, "Al108–O135": 2.66}, "largest_move_of_a_host_atom_angstrom": {"within 5 Å": 0.74, "beyond": 1.54}, "hirshfeld_spins": {"Mo211": 1.6}, "hyperfine_couplings_MHz": [{"atom": "Mo211", "isotope": "Mo-95", "isotropic": 79.7, "principal_values": [49.2, 85.7, 104.2]}, {"atom": "O136", "isotope": "O-17", "isotropic": -3.4, "principal_values": [-16.7, 1.9, 4.5]}, {"atom": "O154", "isotope": "O-17", "isotropic": 0.3, "principal_values": [-10.3, 3.5, 7.7]}, {"atom": "O137", "isotope": "O-17", "isotropic": -3.9, "principal_values": [-7.9, -3.1, -0.6]}], "localised_orbitals": [{"eV": 0.15, "spin": "up", "filling": 1.0, "share_on_the_near_atoms": 0.96, "largest_shares": {"Mo211": 0.64}}, {"spin": "up", "filling": 1.0, "share_on_the_near_atoms": 0.97, "largest_shares": {"Mo211": 0.6, "O136": 0.13}}], "included_correction_for_periodic_images_eV": 0.14, "near_atoms_angstrom": {"Mo211": [0.0, 0.0, 0.0], "O136": [-0.82, -1.28, -1.06], "O154": [-0.6, 0.16, 1.78], "O124": [1.8, 0.79, -0.24], "O134": [-0.39, 1.93, -0.44], "O137": [0.9, -1.77, 0.96], "Al88": [1.38, 2.56, 0.1], "Al64": [-1.16, -2.77, -0.23], "Al99": [-0.5, -1.61, 2.51], "Al102": [3.01, -0.44, 0.1], "O129": [-1.72, -2.35, 1.39], "Al60": [-0.58, 1.8, 2.64], "O140": [0.84, 2.65, 1.81], "Al90": [-1.84, 2.89, 0.06], "O191": [2.81, -1.95, -0.82], "S4": [-0.59, 0.04, -3.59], "Al105": [1.78, -3.23, 0.03], "O178": [3.24, -0.74, 1.81], "Al108": [2.2, -1.98, 2.38], "O184": [1.05, -1.31, 3.58], "O135": [0.05, -3.33, 3.16], "O109": [4.59, 0.28, -0.19], "O183": [2.67, -3.44, 1.52], "Al49": [-3.49, -3.11, 1.25], "Al87": [-1.1, -4.6, 2.76], "O182": [-0.06, 5.28, 1.9], "Al61": [1.17, -2.99, 4.61], "O116": [3.03, -2.92, 3.87], "O119": [-2.77, -4.54, 2.11], "O181": [-1.54, -4.92, 4.45]}}, "change of HSE06's formation energy in a cell of twice the area, eV": 0.01, "higher_forms_without_the_electronic_search": {"r²SCAN": [{"eV_higher": 0.44, "net_spin_moment_mu_B": 0, "new_bonds_angstrom": {"Al49–O129": 1.93, "Al58–O141": 2.1, "Al99–O135": 1.91, "O124–Mo211": 2.01, "O134–Mo211": 2.04, "O136–Mo211": 1.81, "O137–Mo211": 2.22, "O154–Mo211": 1.87}, "broken_bonds_angstrom": {"Al87–O129": 2.91, "Al102–O137": 2.71, "Al108–O135": 2.71}}, {"eV_higher": 1.17, "net_spin_moment_mu_B": 0, "new_bonds_angstrom": {"S4–Mo211": 2.76, "O124–Mo211": 2.08, "O134–Mo211": 1.81, "O136–Mo211": 1.77, "O154–Mo211": 2.09}, "broken_bonds_angstrom": {"Al88–O134": 2.7}}]}}], "to_add_to_HSE06's_formation_energies_eV": {"with Mo from monolayer MoS₂ that is in equilibrium with the element S": 2.9, "with Al from amorphous Al₂O₃ that is in equilibrium with the element O": -7.56}, "charges_tried_and_not_held": {"HSE06": {"0": "an electron lay in the stack's own empty states, wholly or in part"}, "r²SCAN": {"0": "an electron lay in the stack's own empty states, wholly or in part", "−1": "an electron lay in the stack's own empty states, wholly or in part"}}, "agreement_of_the_functionals": {"formation_energies_of_one_sign": "3 of 3"}, "run_times": ["r²SCAN relaxation in our DFT code, 2 runs (210 atoms): 71 to 234 s each on 16 vCPUs (AMD EPYC, AMD EPYC 9755).", "search of the defect's forms with the learned potential PET-MAD, 2 runs (210 atoms): 200 to 244 s each on 16 vCPUs (AMD EPYC, Intel Xeon).", "r²SCAN single point with a search for lower states in our DFT code (210 atoms): 210 s on 16 vCPUs (AMD EPYC).", "r²SCAN rough single points on the proposed forms in our DFT code, 2 runs (210 atoms): 93 to 107 s each on 16 vCPUs (AMD EPYC 9755).", "r²SCAN relaxation in our DFT code, 24 runs (210 atoms): 14 to 39 s each on one H100.", "relaxations with a learned potential, and not DFT, 6 runs (210 atoms): 9 to 16 s each on one shared H100.", "r²SCAN single point with a search for lower states in our DFT code, 4 runs (210 atoms): 15 to 19 s each on one H100.", "HSE06 relaxation in our DFT code (210 atoms): 489 s on 16 vCPUs (AMD EPYC).", "HSE06 single point with a search for lower states in our DFT code (210 atoms): 40 s on one H200.", "HSE06 relaxation in our DFT code, 8 runs (210 to 420 atoms): 19 to 86 s each on one H100.", "HSE06 single point with a search for lower states in our DFT code, 4 runs (210 atoms): 35 to 50 s each on one H100.", "HISS single point with a search for lower states in our DFT code, 3 runs (210 atoms): 60 to 77 s each on one H100.", "HISS single point with a search for lower states in our DFT code (210 atoms): 93 s on one H200.", "TASK single point with a search for lower states in our DFT code, 3 runs (210 atoms): 15 to 18 s each on one H100.", "TASK single point with a search for lower states in our DFT code (210 atoms): 315 s on 16 vCPUs (AMD EPYC).", "HSE06 relaxation in our DFT code (420 atoms): 94 s on one H200."]}